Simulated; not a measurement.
{"formula": "YB2C2", "space_group": "I4/mcm", "property": "optical response and colour of a metal", "method": {"name": "r²SCAN", "program": "dft", "known_error": "In our tests on 21 metals, its reflectance near 633 nm missed the measured one by 4 percentage points in the median, but by 19 to 28 in copper, TiN and AuAl₂, and in an earlier test by 38 in VN."}, "notes": ["The spectrum is that of independent particles, without local fields or spin–orbit coupling. The free electrons' damping isn't calculated, but taken as 0.1 eV. The transitions between bands are smeared by 0.1 eV, and their lifetimes, which would smooth peaks and dips, are left out.", "A reflectance is a flat surface's at normal incidence, and the colour is that of its mirror reflection in daylight. They and ε are means over polarisations. The film is free-standing and has that mean ε, and the sunlight is AM1.5G. The sphere is far smaller than the wavelength, and a value for a range is a mean over photon energy. The dip is the lowest clear local minimum from 390 to 750 nm, and its place is only rough.", "The lowest plasmon is taken as the first energy at which ε₁ rises through zero with an ε₂ under 2, or under 5 if that zero is sharp. The strongest peak of energy loss can lie far higher. Over 8 eV ε₁ often grazes zero, so the plasmon can be many eV wide, and another zero could have counted. Its energy hasn't been tested against measurement."], "caution": "The crystal's structure or ground state is in some doubt; see the notes after the results.", "structure": {"cell": {"a": 5.33, "c": 7.204}, "sites": [["Y", "4a", 0, 0, 0.25], ["B", "8h", 0.1366, 0.6366, 0], ["C", "8h", 0.3375, 0.8375, 0]], "relaxed_in": "r²SCAN", "starting_structure": "a calculated one from the Alexandria database"}, "values": {"unscreened_plasma_energy_of_free_electrons_eV": 5.58, "least_unscreened_plasma_energy_over_polarisations_eV": 5.43, "polarisation_of_plasmon_and_onset": "none, as they are those of the mean ε", "lowest_plasmon_eV": 19.34, "interband_onset_eV": null, "reflectance_percent": {"450 nm": 27, "550 nm": 21, "633 nm": 24, "650 nm": 24}, "permittivity_at_633_nm": {"ε1": 1.4, "ε2": 4.3}, "dip_in_reflectance": {"wavelength_nm": 560, "reflectance_percent": 21}, "interband_ε2": {"0.5 eV": 1.2, "0.75 eV": 0.6, "1 eV": 0.54, "1.25 eV": 0.64, "1.5 eV": 1.1, "2 eV": 3.9, "3 eV": 6.6, "5 eV": 4.0}, "colour_CIELAB": {"L*": 54, "a*": 4, "b*": -8, "C*": 9}, "sunlight_absorbed_by_an_opaque_piece_percent": 48, "daylight_through_a_10_nm_film_percent": 63, "width_of_hyperbolic_range_eV": 0.0, "absorption_of_a_small_sphere_in_water_um2_per_um3": {"400 to 700 nm": 19, "700 to 1350 nm": 22}, "mean_interband_ε2_from_800_to_2500_nm": 0.71}, "ground_state": {"method": "r²SCAN", "program": "dft", "energy_above_hull_meV_per_atom": 13, "magnetic_order": "none"}, "notes_on_the_results": {"notes": ["The free electrons' plasma energy is 5.58 eV (5.7 across c and 5.4 along c). The mean ε₁ first rises through zero at 1.73 eV, but with an ε₂ of 3.4 that is too damped to count as a plasmon. With such a loss a zero counts only if its width is under a fifth of its energy, and this one's width is 0.69 eV. The lowest zero that is sharp, or has little loss, is the plasmon at 19.34 eV. By axis, the lowest plasmons are: none under 8 eV (a zero at 1.81 eV is too damped) across c and 1.64 eV along c.", "Up to 8 eV, the mean ε₂ of the transitions between bands has local peaks of 6.8 at 3.8 eV and 7.6 at 7.2 eV. It is already over 1 at 0.3 eV, the lowest energy that is looked at, so no onset is given. But it falls under 1 higher up. Counting only energies below 5 eV, it stays there longest from 0.54 eV, and that stretch ends at 1.48 eV. A clear window, in which it stays under 1 just above the plasmon, is looked for only where the plasmon lies under 5 eV.", "Between 0.5 and 5 eV, a small sphere of it in water absorbs with its most prominent peak at 1.51 eV, where its cross-section for each volume is 73 μm² per μm³ and ε is −2.8 + 1.8i for the polarisation that absorbs most. The sphere's plasmon needs ε₁ near −3.5 and a small ε₂.", "From 3.79 eV to 4.09 eV, ε₁ is negative for one polarisation and positive for another, and that is the widest of several such stretches. But to count as hyperbolic it has to be larger in size than ε₂ in both, and no such range is 0.05 eV wide. Within that stretch it comes nearest at 3.96 eV, where ε is 3.7 + 6.4i across c and −2.1 + 4.4i along c.", "The remaining notes are on the crystal's structure and ground state.", "The crystal lies 13 meV per atom above another structure of this formula, one from the Materials Project in space group P4/mbm."]}, "run_times": {"this_property": ["r²SCAN single point with independent-particle optics (10 atoms, 600 k-points, 71 bands, k·p interpolation between the k-points): 40 s on 4 vCPUs (AMD EPYC)."]}}